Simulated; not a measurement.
{"formula": "ZnFe2O4", "space_group": "R3m", "property": "refractive index and optical absorption", "method": {"name": "r²SCAN+U by independent particles, moved to HSE06's gap, without excitons, local fields, phonons or spin–orbit coupling", "program": "dft", "known_error": "We have no test on magnets, and in our tests on 54 other crystals with direct gaps over 1.2 eV, it missed the refractive index measured below the gap by 3% on average."}, "notes": ["In a magnet one shift for all transitions is crude, and those within an ion's own shell, which colour many such crystals, are missing.", "The onsets share the error of HSE06's gap. In our tests on 44 magnetic insulators of 3d metals, HSE06 missed the measured gap, mostly an edge of absorption, by 0.7 eV on average, and was usually too wide.", "Coordinates of k are in the reciprocal axes of the conventional cell.", "The remaining notes are on the crystal's structure and ground state.", "In our tests on oxides, the gap in r²SCAN with a U missed measured ones by 0.5 eV on average, and was about as often too wide as too narrow.", "r²SCAN+U can choose the wrong magnetic order, or give one to a crystal that really has none."], "structure": {"cell": {"a": 5.965, "c": 14.586}, "sites": [["Zn", "3a", 0, 0, 0], ["Zn", "3a", 0, 0, 0.377], ["Fe", "3a", 0, 0, 0.6214], ["Fe", "9b", 0.1686, 0.8314, 0.8316], ["O", "3a", 0, 0, 0.2411], ["O", "3a", 0, 0, 0.7537], ["O", "9b", 0.1556, 0.8444, 0.0891], ["O", "9b", 0.1733, 0.8267, 0.5767]], "relaxed_in": "r²SCAN+U (U = 2.5 eV on Fe)", "starting_structure": "a calculated one from the Materials Project"}, "values": {"refractive_index_at_long_wavelengths": 2.16, "electronic_permittivity": 4.69, "refractive_index_at_589_nm": 2.26, "refractive_index_at_589_nm_by_polarisation": {"across c": 2.29, "along c": 2.22}, "birefringence_at_long_wavelengths": 0.051, "birefringence_at_589_nm": 0.063, "abbe_number": 15, "onset_of_direct_absorption_at_1_per_μm_eV": 3.34, "onset_above_band_gap_eV": 0.62, "onset_of_direct_absorption_at_10_per_μm_eV": 3.6, "direct_absorption_at_589_nm_per_μm": 0, "efficiency_of_an_ideal_solar_cell_0.5_μm_thick_by_direct_absorption_percent": 1.7}, "measured": ["Measured on ZnFe2O4 (franklinite, Fd-3m): refractive index 2.36 (at 671 nm, approximate, Li light, natural mineral).", "Measured on ZnFe2O4 (franklinite, Fd-3m): refractive index 2.36 (at 589 nm)."], "ground_state": {"method": "r²SCAN+U", "program": "dft", "energy_above_hull_meV_per_atom": 18, "magnetic_order": "ferrimagnetic"}, "notes_on_the_results": {"notes": ["Every transition is moved up by 1.07 eV, which makes the least direct gap 3.13 eV, as in HSE06. The band gap in HSE06 is 2.72 eV, and without a phonon or the flip of a spin nothing is absorbed between the two.", "The transition across r²SCAN+U's least direct gap, at the zone-boundary point k = (0, 0.5, 1), is forbidden or nearly so: its Kane energy 2|p|²/m is under 0.01 eV. The first transition at that point whose mean Kane energy is 1 eV or more lies 1.85 eV higher.", "The polarisations' onsets lie close together: their spread, from where one reaches 1 per μm to where all do, is 0.07 eV.", "Up to 10 eV, the mean ε₂, smoothed by 0.1 eV, has peaks of 3.6 at 4.4 eV, 3.9 at 5.1 eV, 6.0 at 5.9 eV and 5.5 at 6.9 eV.", "Sunlight (AM1.5G) offers 3.8 mA/cm² above the band gap of 2.72 eV, of which a film 500 nm thick on a mirror, with no reflection at its front, absorbs 0.8 by direct transitions. With only the radiative loss of a perfect absorber with that gap, a film's efficiency would be 1.7%.", "The remaining notes are on the crystal's structure and ground state.", "The crystal lies 18 meV per atom above another structure of this formula, one from the Materials Project in space group Fd-3m."]}, "run_times": {"this_property": ["HSE06 single point (14 atoms, 4×4×4 k-mesh, spin-polarised): 25 s on 16 vCPUs (AMD EPYC).", "r²SCAN+U single point with independent-particle optics (14 atoms, 7×7×7 k-mesh, 129 bands, k·p interpolation between the k-points, spin-polarised): 52 s on 16 vCPUs (AMD EPYC).", "r²SCAN+U single point with independent-particle optics (14 atoms, 7×7×7 k-mesh, 1 k-point for the optics, 40 empty bands, spin-polarised): 34 s on 16 vCPUs (AMD EPYC).", "Together these used 30 vCPU-minutes."]}}